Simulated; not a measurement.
{"formula": "Cs3NaTh2S6", "space_group": "C2/m", "property": "relaxed structure and formation energy", "method": {"name": "r²SCAN+rVV10", "program": "our DFT code"}, "notes": ["A learned potential took the relaxation's first steps, and DFT finished it. No distortion of lower symmetry was looked for, except any that an order of spins or orbitals brings, so the crystal may be unstable against one.", "The values with spin–orbit coupling rest on a further run, with no atom moved. All the others leave it out. In our tests on ThN and ThTe, the coupling raised the formation energy by 0.01 eV per atom in our DFT code, but by 0.06 and 0.03 in VASP.", "The hull is built from a list of measured and predicted phases of these elements, in the same method. Most of those were relaxed by a learned potential and then loosely by DFT, which in a few left the potential's cell as it was.", "In our tests the cohesive energies of Th to Cm missed by up to 1 eV per atom.", "A label such as Cs1 counts that element's sites, in the structure's order.", "The formation energy is relative to bcc Cs, bcc Na, fcc Th and orthorhombic S₈.", "Our list of phases has no other structure of this formula, so none was compared.", "Thorium has no stable isotope, so this crystal is radioactive.", "The gap in r²SCAN+rVV10 is typically 20 to 30% too narrow, by our tests."], "values": {"formation_energy_eV_per_atom": -1.956, "energy_above_hull_meV_per_atom": 0, "cohesive_energy_eV_per_atom": 4.84, "band_gap_eV": 3.09, "gap_is_direct": false, "least_direct_gap_eV": 3.15, "density_g_per_cm3": 4.8, "volume_Å3_per_atom": 31.05, "magnetic_order": "none", "formation_energy_with_spin_orbit_eV_per_atom": -1.957, "band_gap_with_spin_orbit_eV": 3.06, "least_direct_gap_with_spin_orbit_eV": 3.12, "dimensions_of_bonding": 3, "is_polar": false, "nearest_neighbours_Å": {"Th–S": 2.8, "Na–S": 2.98, "Cs–S": 3.4}, "neighbours": {"Cs1": "6 S (2 at 3.40 and 4 at 3.55 Å)", "Cs2": "6 S (2 at 3.44, 2 at 3.50 and 2 at 3.54 Å)", "Na": "6 S (2 at 2.98 and 4 at 3.04 Å) [NaS₆ octahedron, angles 83 to 97°]", "Th": "6 S (2 at 2.80 and 4 at 2.81 Å) [ThS₆ octahedron, angles 81 to 94°]", "S1": "2 Th at 2.80 Å, 1 Na at 2.98 Å and 3 Cs (1 at 3.40 and 2 at 3.50 Å)", "S2": "2 Th at 2.81 Å, 1 Na at 3.04 Å and 3 Cs (1 at 3.44, 1 at 3.54 and 1 at 3.55 Å)"}, "shortest_distances_of_other_pairs_Å": {"Cs–Cs": 3.95}, "lowest_mixture_of_other_formulas": [{"formula": "Cs2ThS3", "space_group": "C2/m", "share_of_atoms": 0.75, "formation_energy_eV_per_atom": -1.94, "structure_is_by_analogy": true}, {"formula": "Na2ThS3", "space_group": "C2/m", "share_of_atoms": 0.25, "formation_energy_eV_per_atom": -1.911, "structure_is_by_analogy": true}], "energy_above_that_mixture_meV_per_atom": -23}, "structure": {"cell": {"a": 7.321, "b": 12.69, "c": 8.373, "beta": 106.66}, "sites": [["Cs", "2a", 0, 0, 0], ["Cs", "4g", 0, 0.3442, 0], ["Na", "2d", 0, 0.5, 0.5], ["Th", "4h", 0, 0.1673, 0.5], ["S", "4i", 0.2068, 0, 0.6841], ["S", "8j", 0.2425, 0.3207, 0.6911]], "relaxed_in": "r²SCAN+rVV10", "before_relaxation": {"source": "a calculated one from the Alexandria database", "space_group": "C2/m", "cell": {"a": 7.424, "b": 12.869, "c": 8.424, "beta": 106.86}, "sites": [["Cs", "2a", 0, 0, 0], ["Cs", "4g", 0, 0.3435, 0], ["Na", "2d", 0, 0.5, 0.5], ["Th", "4h", 0, 0.1675, 0.5], ["S", "4i", 0.2016, 0, 0.6828], ["S", "8j", 0.2442, 0.3184, 0.6891]]}}, "notes_on_the_results": {"notes": ["Through its 6 S, Na shares edges with 6 Th. Through its 6 S, Th shares edges with 3 Na and 3 Th. That count leaves out Cs.", "The relaxed crystal is itself among the listed phases, one from Alexandria.", "No moments survive from a start with parallel spins.", "The band gap is indirect, from a point near k = (0.01, 1, −0.3) to the zone-boundary point k = (0.5, 0.5, −0.5). The least direct gap lies at the zone-boundary point k = (0, 1, 0). Here k is in the reciprocal axes of the conventional cell."], "on_the_method": {"known_error": "On compounds with a large volume per atom in our tests, it missed measured formation enthalpies by 0.06 eV per atom and volumes by 1.7% on average. Its competing phases and elements may have used any of our builds. Put on one zero, their energies agreed within 0.13 meV per atom in nine of ten, but about one magnetic run in fifty ended in another state."}}, "run_times": {"relaxation_and_ground_state": ["The learned potential PET-MAD, first guess at the structure, which DFT may not use (12 atoms): 14 s on 4 vCPUs (AMD EPYC).", "Our DFT code, r²SCAN+rVV10 single point, 2 runs (12 atoms, 3×3×3 k-mesh): 9 s and 17 s (spin-polarised) on 4 vCPUs (Intel Xeon).", "Our DFT code, r²SCAN+rVV10 single point (12 atoms, 100 k-points): 11 s on 16 vCPUs (Intel Xeon).", "Our DFT code, r²SCAN+rVV10 relaxation (12 atoms, 3×3×3 k-mesh, 5 steps): 6 s on 16 vCPUs (AMD EPYC).", "Our DFT code, r²SCAN+rVV10 single point with band energies, 3 runs (12 atoms, 30 k-points): from 6 s (bands at 78 k-points) to 10 s (bands at 59 k-points) on 16 vCPUs, summing to 24 s.", "Our DFT code, r²SCAN+rVV10+SOC single point with band energies (12 atoms, 3×3×3 k-mesh, bands at 11 k-points): 16 s on 16 vCPUs (Intel Xeon).", "Together these used 18 vCPU-minutes."]}}